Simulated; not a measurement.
{"title": "Oxidant's insertion, on α-cristobalite SiO₂(101) with 4.9 single silanols per nm²: first SiH₂(NMe₂)₂ binds at O–H and loses NMe₂ as HNMe₂; and in this step O₃ enters the grafted atom's bond to H", "sort": "oxidant's insertion", "process": "Steps of this sort occur in a co-reactant's half-cycle of atomic layer deposition. These molecules and this surface are one of many combinations that were calculated for comparison, and need not be a working process.", "equation": "O–SiH₂(NMe₂)* + O₃ → O–SiH(NMe₂)(OOOH)*", "notation": "A star marks what is bound to the surface. The atoms before a grafted atom count the surface's hydrogens that its ligands have taken, and it may be bonded to more. NMe₂ is dimethylamido.", "surface": "α-cristobalite SiO₂(101) with 4.9 single silanols per nm², carrying the product of O–H* + SiH₂(NMe₂)₂ → O–SiH₂(NMe₂)* + HNMe₂. Its Si atom is bonded to one O of the face's own", "molecules": ["SiH₂(NMe₂)₂, bis(dimethylamino)silane", "O₃, ozone"], "series": [{"series": "on α-cristobalite SiO₂(101) with 4.9 single silanols per nm²: first Si(NMe₂)₂L₂ binds at O–H and loses NMe₂ as HNMe₂; and in this step O₃ enters the grafted atom's bond to L", "what_changes": "the ligand L", "here": "H"}, {"series": "on α-cristobalite SiO₂(101) with 4.9 single silanols per nm²: first a precursor of Si binds at O–H and loses NMe₂ as HNMe₂; and in this step O₃ enters the grafted atom's bond to H", "what_changes": "the rest of the precursor", "here": "SiH₂(NMe₂)₂"}], "method": {"slab": "The slab was cut from the bulk crystal, with two sheets of tetrahedra. Its lowest layers are held at the bulk's places, and their cut bonds are capped with H. Its top was annealed with the learned potential PET-MAD-S 1.6, and r²SCAN+rVV10 then chose among several forms. The cell has r²SCAN+rVV10's own lattice constants. For this record DFT relaxed all but the 40 held atoms of the slab's 123 (Si₃₃C₂H₂₃NO₆₄), in a periodic cell of 12.86 by 12.86 Å at 99° (1.63 nm²) that is 25 Å high.", "dft": "Plane-wave PAW DFT in our DFT code, with a cutoff of 540 eV (around which the plane waves fade out), the Γ point alone, Gaussian smearing of 0.01 eV and a dipole correction. Each gas is one molecule in a box, at the same cutoff. Structures were converged on r²SCAN+rVV10's own forces, to 0.03 eV/Å unless a doubt says otherwise, by our optimiser, in which a learned potential only chooses the next point. Each energy is then a single point with a search for lower electronic states, magnetic ones included. The values in HSE06-D3(BJ), rev-vdW-DF2, RPBE and ωB97M-V are such single points on r²SCAN+rVV10's structures, and not those methods' own minima or saddles. RPBE has no dispersion term, so can put a state that dispersion binds, as it does a large adsorbed molecule, far too high.", "search": "Paths were searched with the potential PET-MAD (PET-MAD-S 1.6, learned from r²SCAN without spin), with D3(BJ) added. From 2 choices of reacting atoms it relaxed 418 poses with the bonds half made, tried to climb from 63 of them to saddles, and drove the bonds from 30 other starts, and found 19 paths, repeats included. A second learned potential made 163 further searches for saddles and relaxed 200 poses of the adsorbed gas. 5 of the lowest paths were then tried in DFT. A path, or another reaction altogether, may exist.", "zero_point_terms": "They are harmonic, from the vibrations of 8 atoms at and around the reacting bonds, with all the others held. Each is for r²SCAN+rVV10's own states, and needn't suit a method whose value is between others."}, "known_errors": ["This sort of step hasn't been checked against measurements. Where 17 of our saddles' energies from the gas were set against experiments, mostly for small molecules on silicon and metals, r²SCAN+rVV10 was off by 0.38 eV on average (70% of their mean size), and too low in 16. On the same structures the error was 0.30 eV (55%) in rev-vdW-DF2, 0.28 eV (51%) in RPBE.", "In 97 random steps of this kind, searched with one potential, a second search with twice the tries found a path more than 0.1 eV lower, or one with no barrier, in 16, where barriers averaged 0.9 eV. Three slower ones hadn't ended, and neither search can find a mechanism that wasn't among its routes.", "On our structures, mostly of non-metals, VASP's single points repeated 133 of r²SCAN+rVV10's barriers to 0.008 eV on average (1% of their mean size), and 159 reaction energies to 0.012 eV (1%). A finer k-mesh moved such values by under 0.01 eV on average (under 1%), and by 0.17 eV at most.", "Energies are electronic ones, extrapolated to no smearing, with no zero-point, thermal or entropy terms and no spin–orbit coupling. They hold for this slab and coverage, and the slab's size wasn't varied for this case."], "doubts": ["Ozone is partly a diradical, which one determinant describes poorly, so its barriers are less sure than the others'.", "Some of these results are doubtful; see the notes after them."], "reacting_bonds": {"where_the_product's_search_began": "with an end oxygen going to each atom", "bonds_to_form": ["Si112–O124", "H113–O126"], "bonds_to_break": ["Si112–H113"]}, "outcome": "No path for this step was found, so the barrier is unknown. One search ended thus: “The search hadn't ended after 540 DFT calculations.” The surface after the step is the product that the potential put first, relaxed by DFT. The lowest product found is another.", "values": [{"quantity": "barrier", "definition": "No path was found.", "eV": null}, {"quantity": "adsorption energy", "definition": "The energy of the adsorbed complex less that of the reactants apart. It's negative where the gas binds. Only places near the reacting sites were searched.", "eV": {"r²SCAN+rVV10": -0.57, "HSE06-D3(BJ)": -0.17, "rev-vdW-DF2": -0.55, "RPBE": -0.08, "ωB97M-V": -0.04}, "agreement": "The slab's 4 methods with dispersion agree on the sign, and span 0.53 eV, or 93% of r²SCAN+rVV10's value. RPBE, without dispersion, has the same sign as r²SCAN+rVV10.", "zero_point_term_to_add_eV": {"r²SCAN+rVV10": 0.06}}, {"quantity": "reaction energy", "definition": "The energy of the surface after the step less that of the reactants apart. It's negative where the step releases energy.", "eV": {"r²SCAN+rVV10": -3.79, "HSE06-D3(BJ)": -3.73, "rev-vdW-DF2": -3.34, "RPBE": -2.72, "ωB97M-V": -4.06}, "agreement": "The slab's 4 methods with dispersion agree on the sign, and span 0.72 eV, or 19% of r²SCAN+rVV10's value. RPBE, without dispersion, has the same sign as r²SCAN+rVV10.", "zero_point_term_to_add_eV": {"r²SCAN+rVV10": 0.19}}, {"quantity": "reaction energy to the lowest product found", "definition": "The same equation's energy, to the lowest product of a separate search over sites and conformers, which a learned potential proposed and DFT relaxed. No path to that product was calculated. This case's series take this value. Its route or site, before it relaxed: with an end oxygen going to each atom. In it Si112 is bonded to H113, O105, O124 and N116; H114 is bonded to O126; O124 is bonded to O125 and Si112; O126 is bonded to H114 and O125.", "eV": {"r²SCAN+rVV10": -3.99, "HSE06-D3(BJ)": -3.91, "rev-vdW-DF2": -3.54, "RPBE": -2.8, "ωB97M-V": -4.22}, "agreement": "The slab's 4 methods with dispersion agree on the sign, and span 0.68 eV, or 17% of r²SCAN+rVV10's value. RPBE, without dispersion, has the same sign as r²SCAN+rVV10."}], "states": {"about": "All of these are r²SCAN+rVV10's, unless a key names another method. An atom's number is its place in the cell, and a bonded neighbour is any atom within about 1.3 times the sum of the covalent radii, which at a saddle can be a mere contact. Energies count from the surface before the step, with any arriving gas far away. Stiff vibrations are the harmonic ones above 1300 cm⁻¹, of the atoms around the reacting bonds alone. Atoms' moments are Hirshfeld's. A slab's gap and edges are those of the whole thin slab at its k-points, surface states and underside included, so they aren't the material's own. Where a molecule has no bound empty level, its LUMO is a state of its box. The dipole is the whole cell's, and is positive where its positive end is on top.", "in_order": [{"state": "the surface before the step", "is": "a minimum", "lengths_Å": {"Si112–H113": 1.48}, "stiff_vibrations_per_cm": [2221, 2237], "bonded_neighbours_Å": {"Si112": "H114 1.48, H113 1.48, O105 1.63, N116 1.74", "H113": "Si112 1.48"}, "bader_charges_e": {"Si112": 3.05, "H113": -0.7}, "gap_eV": {"r²SCAN+rVV10": 5.28, "HSE06-D3(BJ)": 6.14}, "band_edges_from_the_vacuum_eV": {"r²SCAN+rVV10": {"highest_filled": -6.39, "lowest_empty": -1.11}, "HSE06-D3(BJ)": {"highest_filled": -7.08, "lowest_empty": -0.94}}, "dipole_e_Å": 0.35}, {"state": "the arriving gas", "is": "a molecule of O₃", "bonded_neighbours_Å": {"O124": "O125 1.27", "O126": "O125 1.27"}, "bader_charges_e": {"O124": -0.1, "O126": -0.1}, "moments_muB": {"molecule": 0.0, "O124": 0.34, "O126": -0.34}, "homo_lumo_gap_eV": {"r²SCAN+rVV10": 2.37, "HSE06-D3(BJ)": 4.42}}, {"state": "the adsorbed complex", "is": "a minimum off the path, the lowest that was found with the gas whole, which may lie at another site", "energy_eV": -0.57, "lengths_Å": {"O126–H109": 1.66, "O124–N116": 2.19}, "stiff_vibrations_per_cm": [2218, 2279], "bonded_neighbours_Å": {"H109": "O106 0.99", "N116": "C115 1.44, C117 1.45, Si112 1.77", "O124": "O125 1.28", "O126": "O125 1.33"}, "bader_charges_e": {"H109": 0.66, "N116": -1.33, "O124": -0.19, "O126": -0.38, "sum over the atoms from the gas": -0.45}, "moments_muB": {"cell": 0.0, "N116": 0.21, "O126": -0.19, "O125": -0.14}, "gap_eV": {"r²SCAN+rVV10": 1.73, "HSE06-D3(BJ)": 2.8}, "dipole_e_Å": 0.45}, {"state": "the surface after the step", "is": "a minimum", "energy_eV": -3.79, "lengths_Å": {"Si112–O124": 1.68, "H113–O126": 0.98, "Si112–H113": 3.02}, "stiff_vibrations_per_cm": [1482, 2291, 3502], "bonded_neighbours_Å": {"Si112": "H114 1.47, O105 1.62, O124 1.68, N116 1.69", "H113": "O126 0.98", "O124": "O125 1.46, Si112 1.68", "O126": "H113 0.98, O125 1.43"}, "bader_charges_e": {"Si112": 3.18, "H113": 0.61, "O124": -0.82, "O126": -0.61, "sum over the atoms from the gas": -1.49}, "gap_eV": {"r²SCAN+rVV10": 4.02, "HSE06-D3(BJ)": 5.32}, "band_edges_from_the_vacuum_eV": {"r²SCAN+rVV10": {"highest_filled": -5.95, "lowest_empty": -1.93}, "HSE06-D3(BJ)": {"highest_filled": -6.64, "lowest_empty": -1.31}}, "dipole_e_Å": -0.06}]}, "structures": {"about": "Positions in Å of the reacting groups and the atoms that hold them, with the vacuum along +z. The slab is periodic in its plane, so two bonded atoms may be printed a cell apart. The minima and saddles are r²SCAN+rVV10's.", "the surface before the step": "O105 4.88 11.60 14.22; Si112 4.28 11.83 15.71; H113 5.28 11.31 16.67; H114 3.97 13.26 15.96; N116 2.76 10.99 15.85", "the surface after the step": "O105 4.86 11.53 14.12; Si112 4.80 10.90 15.61; H113 2.58 12.64 14.55; H114 3.80 9.83 15.70; N116 6.34 10.37 16.06; O124 4.31 12.15 16.64; O125 2.91 12.43 16.39; O126 2.82 13.29 15.25"}, "notes_on_the_results": {"doubts": ["In the adsorbed state ozone has already taken about 0.5 of an electron, and the surface has a moment, so the gas has begun to react."]}, "run_times": ["search for the lowest product with the learned potential PET-MAD and D3(BJ), 2 runs (126 to 133 atoms): 674 to 704 s each on 16 vCPUs (AMD EPYC).", "first guesses at the step's saddles with the learned potential PET-MAD and D3(BJ), 3 runs (126 to 133 atoms): 391 to 576 s each on 16 vCPUs (AMD EPYC, Intel Xeon).", "relaxations with a learned potential, and not DFT, 4 runs (123 to 126 atoms): 18 to 59 s each on one shared H100.", "checks of the proposed structures with the learned potential PET-MAD and D3(BJ), 4 runs (126 to 133 atoms): 24 to 180 s each on 8 vCPUs (AMD EPYC, Intel Xeon).", "r²SCAN+rVV10 relaxation in our DFT code, with the learned potential PET-MAD choosing the steps, 18 runs (112 to 126 atoms): 32 to 438 s each on 16 vCPUs (AMD EPYC, Intel Xeon).", "r²SCAN+rVV10 single point in our DFT code, with a search for lower electronic states, 18 runs (112 to 126 atoms): 43 to 435 s each on 16 vCPUs (AMD EPYC, AMD EPYC 9755, Intel Xeon, Intel Xeon 6975P-C).", "r²SCAN+rVV10 relaxation of a molecule in our DFT code, with the learned potential PET-MAD choosing the steps, 3 runs (3 to 21 atoms): 18 to 55 s each on 8 vCPUs (AMD EPYC).", "r²SCAN+rVV10 single point of a molecule in our DFT code, with a search for lower electronic states, 3 runs (3 to 21 atoms): 31 to 55 s each on 8 vCPUs (AMD EPYC).", "search for the step's paths with the learned potential PET-MAD and D3(BJ), 2 runs (126 atoms): 8,899 to 11,057 s each on 16 vCPUs (AMD EPYC).", "searches for saddles and their ends with a learned potential, and not DFT, 6 runs (126 atoms): 30 to 93 s each on one shared H100.", "turning groups about their bonds, with no energies, 2 runs: 2 s each on 4 vCPUs (Intel Xeon).", "r²SCAN+rVV10 search for saddles and their ends in our DFT code, with the learned potential PET-MAD choosing the steps, 2 runs (126 atoms): 15,883 to 16,529 s each on 16 vCPUs (AMD EPYC).", "rev-vdW-DF2 single point in our DFT code, with a search for lower electronic states, 5 runs (123 to 126 atoms): 37 to 241 s each on 16 vCPUs (AMD EPYC, Intel Xeon, Intel Xeon 6975P-C).", "RPBE single point in our DFT code, with a search for lower electronic states, 5 runs (123 to 126 atoms): 41 to 111 s each on 16 vCPUs (AMD EPYC 9755, Intel Xeon, Intel Xeon 6975P-C).", "HSE06-D3(BJ) single point in our DFT code, with a search for lower electronic states, 5 runs (123 to 126 atoms): 16 to 18 s each on one H100.", "ωB97M-V single point in our DFT code, with a search for lower electronic states, 4 runs (123 to 126 atoms): 27 to 35 s each on one H100.", "rev-vdW-DF2 single point of a molecule in our DFT code, with a search for lower electronic states (3 atoms): 19 s on 8 vCPUs (AMD EPYC).", "RPBE single point of a molecule in our DFT code, with a search for lower electronic states (3 atoms): 10 s on 8 vCPUs (AMD EPYC).", "HSE06-D3(BJ) single point of a molecule in our DFT code, with a search for lower electronic states (3 atoms): 12 s on 8 vCPUs (AMD EPYC).", "ωB97M-V single point of a molecule in our DFT code, with a search for lower electronic states (3 atoms): 31 s on 8 vCPUs (AMD EPYC).", "r²SCAN+rVV10 force constants by finite differences in our DFT code, 4 runs (123 to 126 atoms): 399 to 2,733 s each on 16 vCPUs (AMD EPYC, Intel Xeon).", "r²SCAN+rVV10 force constants by finite differences in our DFT code (3 atoms): 103 s on 8 vCPUs (AMD EPYC)."]}